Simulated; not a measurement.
{"formula": "In2O3", "space_group": "Ia-3", "property": "point defect", "of": {"defect": "Pb on In's site", "site": ["In", "24d", 0.2839, 0, 0.25]}, "method": {"name": "r²SCAN supercell at one k-point, searched from several starting structures in PBEsol, corrected for its size, and set against HSE06's band edges, with the energies of the states that are stable or nearly so from a larger supercell of 160 atoms", "program": "VASP 6.6.1, with our DFT code for the band edges and the permittivity, and pydefect 0.10.1 for the correction", "known_error": "This sort of defect wasn't checked systematically, but donors' levels deeper than 0.1 eV were 0.4 eV from measured ones on average, and anion vacancies' 0.6 eV; formation energies were 0.5 eV off for Schottky and Frenkel pairs, nearly all in halides, and a like calculation of neutral oxygen vacancies was 0.8 eV off; those tests had no larger supercell."}, "notes": ["Spin–orbit coupling is left out, and could move a level in the 6p shell of Pb by half an eV or more, though hardly one in its 6s shell.", "Only the nearest neighbours are listed, so longer bonds may be left out. An element's sites are numbered in the order in which the structure lists them. HSE06 often makes so wide a gap too narrow, by a few tenths of an eV or, in the widest, by over 2 eV, so levels may lie further from one edge or both than is given, and one just inside the true gap may be missed. The edges' error also passes into the formation energies of charged states, and of those with a shallow or localised carrier.", "The remaining notes are on the crystal's structure and ground state.", "The gap of an oxide of Zn, Cd, In or tetravalent Sn in r²SCAN is often half the real one."], "caution": "Some of these results are doubtful; see the notes after them.", "values": {"host_band_gap_eV": 2.6, "stable_charges": [1, 0], "further_charges_may_be_stable": true, "transition_levels": [{"charges": "+1/0", "above_valence_band_eV": null, "below_conduction_band_eV": null}], "formation_energy_with_fermi_level_at_valence_band_top_eV": {"+1": -1.62, "0": null, "-1": 4.01}, "formation_energy_with_fermi_level_in_mid_gap_eV": -0.32, "growth_for_these_energies": {"favours_the_defect": "most", "chemical_potentials_from_elements_at_0_K_eV": {"Pb": -1.4, "In": -2.98}, "in_equilibrium_with": ["O₂ gas at 1000 K and 1 bar", "solid PbO from the Materials Project"]}, "unpaired_electrons": {"+1": 0, "0": 1}}, "structure": {"cell": {"a": 10.158}, "sites": [["In", "8a", 0, 0, 0], ["In", "24d", 0.2839, 0, 0.25], ["O", "48e", 0.0954, 0.1402, 0.6321]], "relaxed_in": "r²SCAN", "starting_structure": "a measured one from the Crystallography Open Database"}, "ground_state": {"method": "r²SCAN", "program": "our DFT code", "energy_above_hull_meV_per_atom": 0, "magnetic_order": "none"}, "notes_on_the_results": {"notes": ["Charges from +1 to −1 were calculated, in a supercell of 80 atoms whose images lie 10.2 Å apart. There, at one mean-value k-point, away from Γ, VASP relaxed 23 defect structures with PBEsol, and then, with r²SCAN, the best at each charge that the defect held. A relaxation stops, often at its first step in the second functional, once it is predicted to gain under 4 meV more in the first or 8 meV in the second, and that gain is counted. One that runs out of steps may have up to 50 meV left. The size correction (after Kumagai and Oba) uses a static permittivity of 10.5. Each of two sites of In had its own search through the charges. The numbers here are for the site In2, on which the defect costs least in r²SCAN, to within 0.05 eV, at a charge of 0.", "Aligned by the mean electrostatic potential, HSE06's valence-band top lies 0.72 eV below r²SCAN's, and its conduction-band bottom 0.21 eV above r²SCAN's, whose gap is 1.66 eV with the supercell's settings. Unless it is said below, a deep level stays put while those edges move, so its depth changes by that edge's shift.", "With r²SCAN, VASP also relaxed the states that are stable or nearly so in a larger supercell, of 160 atoms whose images lie 14.4 Å apart, and corrected them likewise. That changed their energies by 0.00 eV at +1 and 0.00 eV at 0 with the electron trapped. The results include those changes, while the structures, the relaxation that follows a capture and any other state's energy are the first cell's. Counting from the valence-band top, the first cell alone gave (+1/0) at 2.34 eV. Not all of that is settled.", "It isn't known whether the defect can turn negative.", "At a charge of +1, it has 6 O at 2.13 to 2.22 Å, where In had 6 O at 2.14 to 2.23 Å. At a charge of 0 the defect has the localised electron. 27% of its orbital is on one Pb, with 51% in all on six O nearby. The Pb's 6 bonds to O, of 2.13 to 2.22 Å, lengthen by between 0.08 and 0.12 Å.", "The following capture's numbers are only for information, and aren't settled, since the energy of one of its two charges isn't. At a charge of 0 the defect can capture a hole from the valence-band top, which frees 2.35 eV. The atoms then move, by 1.2 amu^½ Å in mass-weighted distance, and give 0.71 eV to phonons, so the emission peaks at 1.64 eV. Of that relaxation, 0.24 eV is the correction for the cell's size, mostly for the ions' polarisation beyond it. The motion and its forces are only those within the cell. By the forces that set off that motion, the phonons' mean energy is 60 meV, and so the Huang–Rhys factor is 12. That makes the band 0.48 eV wide at half its height in the cold, and 0.54 eV at 300 K. The two states' parabolas cross 0.94 eV up, which is the classical barrier to capture without light. Any error in HSE06's gap passes into these energies.", "The levels on the other site are only for information, and are from r²SCAN's energies in the first supercell, counted from HSE06's valence-band top. On In1 it costs 0.06 eV more in mid-gap, and has (+1/0) at 2.29 eV.", "At a charge of 0 the electron is loosely trapped. In our tests such ones came out up to 1.1 eV deeper than in HSE06, so that charge's energy and levels aren't settled.", "These numbers aren't settled, and are only for information. With the Fermi level at the valence-band top, the formation energy came out at 0.73 eV at a charge of 0. A localised carrier's energy is from an orbital of the distorted cell without it, and moves with its band edge from r²SCAN to HSE06. Counted from the valence-band top, the runs put the level (+1/0) at 2.35 eV.", "O₂ is taken as no richer than at 1000 K and 1 bar, and all else is at 0 K. With the Fermi level less than 1.62 eV above the valence-band top its energy is below zero, so it would form until it had pushed the Fermi level back.", "The functionals r²SCAN and HSE06 agree that this defect can turn positive (a donor level), and that it is stable at a charge of +1 and 0. A level counts here however deep it is, and needn't dope the crystal. Further charges may be stable in each. No level has a value in two of them. These results aren't independent: the hybrid starts from r²SCAN's structures and spins and tries no other charge, and r²SCAN takes HSE06's band edges. The defect wasn't calculated in DD-RSH-CAM.", "Across a series of dopants on In's site in this crystal, r²SCAN and HSE06 mostly agree on the trend of the levels that both give as values. Among 13 dopants, 40 pairs of those levels have the same charges and lie at least 5% of the gap apart in some functional, and both put 38 of these pairs in the same order. That leaves out any level that one of them doesn't settle, on which they may agree less. On whether a dopant can turn positive, negative, both or neither anywhere in the gap, they agree for 12 of the 14 whose stable charges both give. DD-RSH-CAM has too few of those levels to be compared."]}, "run_times": {"this_property": ["Our DFT code, r²SCAN single point (40 atoms, 3×3×3 k-mesh): 7 s on 4 vCPUs (AMD EPYC).", "Our DFT code, HSE06 single point with band energies (40 atoms, 3×3×3 k-mesh, bands at 4 k-points): 1.7 min on 32 vCPUs (AMD EPYC).", "Our DFT code, r²SCAN single point with band energies (40 atoms, 32 k-points, bands at 4 k-points): 18 s on 4 vCPUs (AMD EPYC).", "Our DFT code, r²SCAN DFPT Γ-point phonons, permittivity and Born charges with their ground state (40 atoms, 3×3×3 k-mesh, further k-points of its own for the field's response): 2.6 min on 16 vCPUs (AMD EPYC).", "pydefect, finite-size charge corrections, 36 runs: 2 to 4 s each on 4 vCPUs, summing to 87 s.", "Its runs, timed or not, include those on the perfect crystal, and any on an element, but not those behind its hull of competing phases."]}}